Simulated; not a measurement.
{"formula": "CaLa5Se8", "space_group": "I-4", "property": "orbital make-up of the electronic states", "method": {"name": "r²SCAN+rVV10, with Löwdin's projections of the states", "program": "our DFT code", "known_error": "In our tests on 61 crystals, our DFT code and VASP agreed within 0.05 eV on a centre and 1 point on a share nine times in ten, but another choice of orbitals often changes a share by 10 to 60% of itself, and typically moves a centre by 0.1 eV, or by 0.3 for an early metal's d and 0.7 for a metal's p."}, "notes": ["Our DFT code projects the states on free atoms' orbitals, made orthogonal by Löwdin's method, and our own script averages over energy, so counts and shares are approximate.", "A shell's centre is the mean energy of the middle 80% of its filled states, over all its element's atoms, and its marks are the means around their 10% and 90% points. Its count includes its share of the bonds, so a formally empty shell has one too.", "Energies are from the Fermi level, and states are counted down to −12 eV, or −17 for La 5d and Se 4p. A shell may have gaps between its marks, so its centre is a mean and needn't be a level. Weight in a distant band can pull a mark far out, and the centre too.", "Densities of states are of both spins, and are converged to about 5%, except beside narrow peaks and in dips. Those at the Fermi level are averaged over about 0.1 eV, so beside a steep edge they take in its tail.", "The rest of the states lies in shells that aren't named, such as most elements' outer s, or in no orbital, as between the atoms. Most metals' empty p shells aren't projected on, so their neighbours' counts and shares take in part of that weight.", "The empty d shell of Ca is projected on for the shares, and not for the counts.", "The d shells of Ca and La are wide enough to take in part of the neighbours' states, so their weight in the filled states and at the Fermi level can be too high.", "The f shell of La is empty in the free atom, so its count is mixed in from other states, and its weight in the filled states and at the Fermi level depends much on the projection.", "These states are calculated without spin–orbit coupling, which would split Se 4p."], "structure": {"cell": {"a": 9.025, "c": 9.063}, "sites": [["Ca", "2a", 0, 0, 0], ["La", "2c", 0, 0.5, 0.25], ["La", "8g", 0.1273, 0.2493, 0.6292], ["Se", "8g", 0.0709, 0.3207, 0.9528], ["Se", "8g", 0.0764, 0.1759, 0.3051]], "relaxed_in": "r²SCAN+rVV10", "starting_structure": "a calculated one from the Alexandria database"}, "values": {"filled_shells": {"La 5d": {"electrons_per_atom": 1.9, "centre_eV": null, "lower_mark_eV": null, "upper_mark_eV": -2.1}, "La 4f": {"electrons_per_atom": 0.2, "centre_eV": -3.2, "lower_mark_eV": -5.0, "upper_mark_eV": -0.2}, "Se 4p": {"electrons_per_atom": 4.6, "centre_eV": -4.26, "lower_mark_eV": -5.6, "upper_mark_eV": -2.9}}, "states_at_the_fermi_level_per_eV_per_atom": 0.56, "mean_states_per_eV_per_atom_in_ranges_from_the_fermi_level": {"−1.5 to 0 eV": 0.049, "−0.3 to 0 eV": 0.23, "0 to 0.3 eV": 0.98, "0 to 1.5 eV": 3.45}, "shares_at_the_fermi_level_percent": {"La 5d": 64, "La 4f": 21, "Se 4p": 7, "Ca 3d": 2, "the rest": 6}, "states_at_the_fermi_level_per_eV_per_atom_of_its_element": {"Ca 3d": 0.19, "La 5d": 1.0, "La 4f": 0.33, "Se 4p": 0.065}}, "ground_state": {"method": "r²SCAN+rVV10", "program": "our DFT code", "energy_above_hull_meV_per_atom": 7, "magnetic_order": "none"}, "notes_on_the_results": {"notes": ["Part of La 5d lies far down, among the s bands, which pull its lower mark down to −12.1 eV, and can pull its centre too, which comes out at −4.92 eV, so neither is given as a value.", "Within 1.5 eV of the Fermi level the density of states, per eV and atom and averaged over about 0.1 eV, is highest (11.46) at +1.25 eV. It stays above half of that from +1.07 to +1.43 eV. Unaveraged, it is under 0.002, as in a gap or a very light band, from about −2.48 to −0.43 eV.", "The remaining notes are on the crystal's structure and ground state.", "The ground state's Fermi level lies about 0.4 eV above a gap of about 2.0 eV, with 1 electron between them for every 14 atoms."]}, "run_times": {"this_property": ["Our DFT code, r²SCAN+rVV10 single point with density of states, 2 runs (14 atoms, 6×6×6 k-mesh, 11×11×11 k-mesh for the density of states): 99 s to 1.9 min each on 16 vCPUs (AMD EPYC).", "Of these, the runs added for the analysis of the shells (methods run: r²SCAN+rVV10) used 30 vCPU-minutes.", "Of these, the runs added for the analysis of the Fermi level (methods run: r²SCAN+rVV10) used 26 vCPU-minutes.", "A calculation may also rest on runs that weren't added for it."]}}